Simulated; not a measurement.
{"formula": "Ag2NpI6", "space_group": "R3", "property": "magnetic ordering temperature, exchange couplings and magnons", "method": {"name": "r²SCAN+rVV10 fit to collinear orders' energies, with a classical Monte Carlo", "program": "The DFT code and UppASD 6.0.2", "known_error": "Our tests had too few crystals with such spins to give its error."}, "notes": ["These values belong to the calculated collinear order, which may well not be the real one, and another order would have others.", "The couplings are from the energies of collinear orders, with the relaxed crystal held. 10 runs were made, in cells of up to 36 atoms. The k-meshes have 16 to 32 points.", "The Curie–Weiss temperature is much rougher than an ordering temperature, and can have the wrong sign where couplings compete.", "With the same couplings, quantum spins S would have mean-field and Curie–Weiss temperatures (S + 1)/S times as large as these classical ones.", "The remaining notes are on the crystal's structure and ground state.", "A partly filled 5f shell has several states in r²SCAN, and a calculation can end in one that is up to 0.1 eV per atom above the lowest, with another gap and another ranking of the magnetic orders.", "The ground state's moments on neptunium are the spins alone, without the orbital moments that spin–orbit coupling brings. The real moments on neptunium, and their order, may be quite different, or they may vanish.", "r²SCAN puts the filled 5f levels of neptunium too high and the empty ones too low, so the real gap may be much wider than r²SCAN's, as it was by 1.5 to 2 eV in our tests of three dioxides.", "r²SCAN+rVV10 can choose the wrong magnetic order, or give one to a crystal that really has none."], "caution": "Some of these results are doubtful; see the notes after them.", "structure": {"cell": {"a": 7.332, "c": 20.896}, "sites": [["Ag", "3a", 0, 0, 0], ["Ag", "3a", 0, 0, 0.1617], ["Np", "3a", 0, 0, 0.3314], ["I", "9b", -0.0062, 0.6527, 0.0821], ["I", "9b", -0.0009, 0.3367, 0.9139]], "relaxed_in": "r²SCAN+rVV10", "starting_structure": "a calculated one from the Open Quantum Materials Database"}, "values": {"neel_temperature_K": null}, "ground_state": {"method": "r²SCAN+rVV10", "program": "dft", "energy_above_hull_meV_per_atom": 0, "magnetic_order": "antiferromagnetic", "kind_of_order_is_decided_in_this_method": false}, "notes_on_the_results": {"notes": ["The fit is too poor for any of the figures below to be given as a value. Such a misfit comes from couplings of more than two spins, from orbitals that are filled differently in different orders, or from longer couplings than could be fitted.", "They are fitted to E = −Σ J e·e over pairs of unit vectors, so a positive J favours parallel spins. There are 2 couplings, out to 8.2 Å, which take in those of longer bonds. Of the couplings, 1 is too small to tell from none, and taken as none. The fit misses the energies by 110 meV per spin, where those energies span 390 meV per spin. The spins are Np 3.0 μB, by the orders' net moments. Spin–orbit coupling is left out, and the functional describes the f moments of Np badly, so what follows may be far from the truth.", "The chief couplings in meV, each with the first atom's number of such neighbours and how their spins lie: Np–Np +25.7 (6 at 8.15 Å, 33% opposed).", "All of one atom's couplings add up to: Np +51.4 meV. In such a sum each counts as positive where it favours this order. In the model, parallel spins lie 51 meV per spin below this order, with the structure held.", "Cooled in UppASD, the model ends in another collinear order, 51 meV per spin below this order. That gain is 66.7% of the cooled state's energy. In that state the Np–Np pairs at 8.15 Å that are opposed in this order have a mean cosine of +1.00. The gain is under twice what the fit misses its own energies by, so it doesn't show which state is really lower.", "In a classical Monte Carlo (UppASD) the cooled state orders at 430 K, against 596 K in mean field. That state isn't the collinear order that was calculated. The order's stiffness depends on distant couplings, which stand in for all longer ones, so the Monte Carlo's figure is rough. The Curie–Weiss temperature is +596 K for these classical spins.", "The remaining notes are on the crystal's structure and ground state.", "The crystal's relaxation moved far from the starting structure.", "The crystal's strongest bonds, judged by their lengths, formed layers before its relaxation, and now form a three-dimensional network.", "The magnetic order is undecided, since the lowest states are too close to rank with confidence.", "The gap depends on the order: in r²SCAN+rVV10 and on the same k-points, another state, with a net moment of 3.0 μB per formula unit, has a gap that is 0.07 eV narrower.", "The ground state's band edges weren't searched for again with spin–orbit coupling, so its gap with that may be too wide."]}, "run_times": {"this_property": ["r²SCAN+rVV10 single point, 10 runs (spin-polarised): from 2.3 min (18 atoms, 32 k-points) to 46 min (36 atoms, 18 k-points) on 16 vCPUs (Intel Xeon), summing to 3.0 h.", "UppASD, classical Heisenberg Monte Carlo temperature scan with the model's ground state (2 spins and 6 couplings per cell, supercells of some thousands of spins): 22 s on 16 vCPUs (Intel Xeon).", "Together these used 48 vCPU-hours."]}}